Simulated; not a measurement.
{"formula": "Cu4(PO4)3", "space_group": "P-1", "property": "band gap", "method": {"name": "HSE06, without phonons or spin–orbit coupling", "program": "dft", "known_error": "In our tests on nine magnetic oxides of copper, HSE06's gap was always wider than the measured one, by 1.4 eV on average."}, "notes": ["Whether the gap is direct is judged in the zone of the magnetic cell, which is twice as large as the crystal's primitive cell and folds its bands.", "HSE06 can hold up moments and open a false gap in a compound of more than divalent copper that is really a metal.", "The remaining notes are on the crystal's structure and ground state.", "r²SCAN can choose the wrong magnetic order, or give one to a crystal that really has none."], "caution": "The crystal's structure or ground state is in some doubt; see the notes after the results.", "structure": {"cell": {"a": 7.514, "b": 7.739, "c": 9.42, "alpha": 111.25, "beta": 112.07, "gamma": 89.75}, "sites": [["Cu", "2i", 0.0256, 0.3076, 0.4958], ["Cu", "2i", 0.239, 0.0231, 0.9119], ["Cu", "2i", 0.2878, 0.4413, 0.9641], ["Cu", "2i", 0.3443, 0.1856, 0.3592], ["P", "2i", 0.0003, 0.7329, 0.9072], ["P", "2i", 0.3, 0.0402, 0.6201], ["P", "2i", 0.3825, 0.6439, 0.7493], ["O", "2i", 0.0597, 0.5406, 0.8826], ["O", "2i", 0.0927, 0.2454, 0.2595], ["O", "2i", 0.1442, 0.2459, 1.0035], ["O", "2i", 0.1528, 0.8641, 0.512], ["O", "2i", 0.1763, 0.5583, 0.6144], ["O", "2i", 0.1716, 0.8975, 0.0222], ["O", "2i", 0.2569, 0.1857, 0.5365], ["O", "2i", 0.2757, 0.1473, 0.7882], ["O", "2i", 0.3921, 0.8541, 0.849], ["O", "2i", 0.4414, 0.543, 0.8736], ["O", "2i", 0.4672, 0.3713, 0.3232], ["O", "2i", 0.5068, 0.0075, 0.6511]], "relaxed_in": "r²SCAN", "starting_structure": "a calculated one from the Alexandria database"}, "values": {"band_gap_eV": 1.52, "gap_type": "direct", "least_direct_gap_eV": 1.52, "sizes_of_the_largest_moments_within_atomic_spheres_μB": {"Cu": 0.79}}, "ground_state": {"method": "r²SCAN", "program": "dft", "energy_above_hull_meV_per_atom": 59, "band_gap_eV": 0.39, "magnetic_order": "antiferromagnetic"}, "notes_on_the_results": {"notes": ["The remaining notes are on the crystal's structure and ground state.", "The crystal's relaxation moved far from the starting structure.", "Another structure of this formula, one from the Materials Project in space group C2/c, lies 12 meV per atom below the crystal."]}, "run_times": {"this_property": ["HSE06 single point with band energies (76 atoms, 9 k-points, bands at 3 k-points, spin-polarised): 6.0 min on 32 vCPUs (Intel Xeon)."]}}